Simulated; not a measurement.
{"formula": "Li2CuCdCl6", "space_group": "C2/c", "property": "relaxed structure and formation energy", "method": {"name": "r²SCAN+U (U = 3 eV on Cu)", "program": "dft", "known_error": "On oxides, oxysalts and halides of mono- and divalent Cu in our tests, each left out of the fit of its elements' energies, it missed measured formation enthalpies by 0.02 eV per atom on average. Its competing phases and elements may have used any of our builds. Put on one zero, their energies agreed within 0.13 meV per atom in nine of ten, but about one magnetic run in fifty ended in another state."}, "notes": ["A learned potential took the relaxation's first steps, and DFT finished it. No distortion of lower symmetry was looked for, except any that an order of spins or orbitals brings, so the crystal may be unstable against one.", "The hull is built from a list of measured and predicted phases of these elements, in the same method. Most of those were relaxed by a learned potential and then loosely by DFT, which in a few left the potential's cell as it was.", "The energies of the metals with a U, and of O₂, F₂ and Cl₂, each have a shift that is fitted to measured formation enthalpies.", "A label such as Cl1 counts that element's sites, in the structure's order.", "The formation energy is relative to bcc Li, Cu's fitted energy, hcp Cd and Cl₂'s fitted energy.", "Our list of phases has no other structure of this formula, so none was compared.", "In our tests on five chlorides and bromides, the gap in r²SCAN with a U was up to 1.5 eV too narrow.", "r²SCAN+U can choose the wrong magnetic order, or give one to a crystal that really has none."], "caution": "Some of these results are doubtful; see the notes after them.", "structure": {"cell": {"a": 12.356, "b": 11.366, "c": 6.443, "beta": 101.89}, "sites": [["Li", "8f", 0.1788, 0.0815, 0.2993], ["Cu", "4e", 0, 0.7882, 0.25], ["Cd", "4e", 0, 0.4071, 0.25], ["Cl", "8f", 0.1072, 0.244, 0.0766], ["Cl", "8f", 0.1204, 0.4191, 0.6295], ["Cl", "8f", 0.1347, 0.0993, 0.6326]], "relaxed_in": "r²SCAN+U (U = 3 eV on Cu)", "before_relaxation": {"source": "a calculated one from the Alexandria database", "space_group": "C2/c", "cell": {"a": 12.798, "b": 11.571, "c": 6.508, "beta": 102.61}, "sites": [["Li", "8f", 0.1853, 0.0828, 0.3039], ["Cu", "4e", 0, 0.8196, 0.25], ["Cd", "4e", 0, 0.4048, 0.25], ["Cl", "8f", 0.0989, 0.233, 0.0737], ["Cl", "8f", 0.1217, 0.4268, 0.6187], ["Cl", "8f", 0.1421, 0.1007, 0.6403]]}}, "values": {"formation_energy_eV_per_atom": -1.409, "energy_above_hull_meV_per_atom": 49, "band_gap_eV": 1.36, "gap_is_direct": false, "least_direct_gap_eV": 1.41, "density_g_per_cm3": 3.02, "volume_Å3_per_atom": 22.14, "magnetic_order": "ferromagnetic", "kind_of_order_is_decided_in_this_method": false, "net_moment_μB_per_formula_unit": 1.0, "dimensions_of_bonding": 3, "is_polar": false, "nearest_neighbours_Å": {"Cu–Cl": 2.27, "Li–Cl": 2.33, "Cd–Cl": 2.59}, "neighbours": {"Li": "4 Cl (2 at 2.33, 1 at 2.39 and 1 at 2.43 Å) [LiCl₄ tetrahedron, angles 103 to 115°]", "Cu": "6 Cl (2 at 2.27, 2 at 2.34 and 2 at 2.97 Å) [CuCl₆ octahedron, uneven bonds, angles 75 to 114°]", "Cd": "6 Cl (2 at 2.59, 2 at 2.65 and 2 at 2.68 Å) [CdCl₆ octahedron, angles 83 to 101°]", "Cl1": "1 Cu at 2.27 Å, 1 Li at 2.39 Å and 1 Cd at 2.65 Å", "Cl2": "1 Li at 2.43 Å, 2 Cd at 2.59 and 2.68 Å and 1 Cu at 2.97 Å", "Cl3": "2 Li at 2.33 Å and 1 Cu at 2.34 Å"}, "shortest_distances_of_other_pairs_Å": {"Li–Li": 3.72, "Cd–Cd": 3.85, "Cu–Cd": 3.91, "Li–Cu": 3.98}, "lowest_mixture_of_other_formulas": [{"formula": "Li2CdCl4", "space_group": "Imma", "share_of_atoms": 0.7, "formation_energy_eV_per_atom": -1.761, "structure_is_from": "the Materials Project"}, {"formula": "CuCl2", "space_group": "C2/m", "share_of_atoms": 0.3, "formation_energy_eV_per_atom": -0.75, "structure_is_from": "the Materials Project"}], "energy_above_that_mixture_meV_per_atom": 49}, "notes_on_the_results": {"notes": ["Another state ties with parallel spins, which are shown by convention.", "The lowest orders that were compared lie within 1 meV per magnetic atom of each other, so in this method the crystal would order only below about 10 K, if at all, unless other pairs of spins couple more strongly.", "Through its 4 Cl, Li shares corners with 2 Li (Li–Cl–Li 106°), 4 Cu and 3 Cd. Through its 6 Cl, Cu shares edges with 3 Cd, and corners with 8 Li. Through its 6 Cl, Cd shares edges with 3 Cu and 2 Cd, and corners with 6 Li.", "The magnetic order is undecided, since the lowest states are too close to rank with confidence.", "The gap depends on the order: in r²SCAN+U and on the same k-points, another state, with opposed spins and no net moment, has a gap that is 0.07 eV wider.", "Occupations of the d shells' natural orbitals, out of 1 for each spin, with U = 3 eV on Cu: Cu, majority 1.00 × 4, 0.99 and minority 1.00 × 4, 0.40.", "The electrons with a U may settle in several states, and this is the lowest that a search found in this cell.", "The band gap is indirect, from a point near k = (0.61, 0, −0.39) to a point near k = (0.25, 0, 0.29). Both edges of the gap belong to the minority spin. The least direct gap within one spin lies at a point near k = (0, 0.86, 0). Here k is in the reciprocal axes of the conventional cell."]}, "run_times": {"relaxation_and_ground_state": ["The learned potential PET-MAD, first guess at the structure, which DFT may not use (20 atoms): 14 s on 4 vCPUs (AMD EPYC).", "r²SCAN+U single point, 8 runs (20 atoms): from 14 s (18 k-points, light settings) to 44 s (18 k-points, spin-polarised, light settings) on 4 vCPUs (Intel Xeon), summing to 3.7 min.", "r²SCAN+U single point, 10 runs (spin-polarised): from 17 s (40 atoms, 8 k-points, light settings) to 3.2 min (40 atoms, 54 k-points) on 16 vCPUs (Intel Xeon), summing to 7.6 min.", "r²SCAN+U search for the lowest filling of the orbitals, 2 runs (20 atoms, 9 k-points, spin-polarised, light settings): 22 s to 2.8 min each on 4 vCPUs (Intel Xeon).", "r²SCAN+U relaxation (20 atoms, 24 k-points, spin-polarised, 7 steps): 43 s on 16 vCPUs (Intel Xeon).", "r²SCAN+U single point with band energies, 2 runs (20 atoms, 108 k-points, spin-polarised): 15 s (bands at 31 k-points) and 41 s (bands at 82 k-points) on 16 vCPUs.", "Together these used 2.9 vCPU-hours."]}}